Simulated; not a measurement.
{"formula": "CdCrO4", "space_group": "Cmcm", "property": "effective masses", "method": {"name": "r²SCAN without spin–orbit coupling or phonons, as the bare bands' conductivity masses, averaged over each edge's carriers at 300 K", "program": "The DFT code and BoltzTraP2 26.3.1", "known_error": "In our tests against HSE06 with spin–orbit coupling, r²SCAN's mean masses were 8% off for the electrons of 12 semiconductors and 13% off for the holes of nine, which were mostly too light."}, "notes": ["A carrier's mass is the harmonic mean over directions.", "The distance to the next band is the least at one k-point, among the states within 0.1 eV of the edge.", "Coordinates of k are in the reciprocal axes of the conventional cell.", "The remaining notes are on the crystal's structure and ground state.", "The gap in r²SCAN is typically 20 to 30% too narrow, by our tests."], "structure": {"cell": {"a": 5.678, "b": 8.697, "c": 6.963}, "sites": [["Cd", "4a", 0, 0, 0], ["Cr", "4c", 0, 0.361, 0.25], ["O", "8f", 0, 0.2555, 0.0596], ["O", "8g", 0.2424, 0.4709, 0.25]], "relaxed_in": "r²SCAN", "starting_structure": "a calculated one from the Materials Project"}, "values": {"electron_mass_mₑ": 2.6, "electron_masses_by_direction_mₑ": {"along b": 1.7, "along c": 2.3, "along a": 7.6}, "electron_density_of_states_mass_mₑ": 3.8, "effective_density_of_conduction_states_at_300_K_per_cm3": 1.8e+20, "conduction_bottom_at": "zone-boundary point k = (0, 1, 0)", "distance_to_the_next_conduction_band_eV": 0.07, "hole_mass_mₑ": 1.6, "hole_masses_by_direction_mₑ": {"along a": 1.6, "along b": 1.6, "along c": 1.7}, "hole_density_of_states_mass_mₑ": 1.5, "effective_density_of_valence_states_at_300_K_per_cm3": 4.7e+19, "valence_top_at": "zone-boundary point k = (0, 1, 0)", "distance_to_the_next_valence_band_eV": 0.09}, "ground_state": {"method": "r²SCAN", "program": "dft", "energy_above_hull_meV_per_atom": 0, "magnetic_order": "none"}, "run_times": {"this_property": ["r²SCAN single point with band energies (12 atoms, 48 k-points, bands at 63 k-points): 13 s on 4 vCPUs (Intel Xeon).", "r²SCAN single point with band energies, 4 runs (12 atoms, 48 k-points): from 6 s (bands at 203 k-points) to 11 s (bands at 280 k-points) on 16 vCPUs (AMD EPYC), summing to 36 s.", "BoltzTraP2, band interpolation and Boltzmann transport (12 atoms, 7 bands, 518 irreducible k-points): 6 s on 4 vCPUs (AMD EPYC).", "Together these used 11 vCPU-minutes."]}}